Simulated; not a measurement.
{"formula": "Y3Pd4Sn4", "space_group": "Immm", "property": "electric field gradients and quadrupole couplings", "method": {"name": "r²SCAN", "program": "our DFT code", "known_error": "In our tests on 74 crystals, 83 quadrupole couplings of various elements lay typically 10% from the measured ones, and within 25% four times in five, though small ones can be far off."}, "notes": ["The gradients are for atoms at rest. Vzz is the tensor's principal value of largest size. A coupling is the size of eQVzz/h, for the isotope's tabulated quadrupole moment Q (Stone, IAEA, INDC(NDS)-0833, 2021). A site's number counts its element's sites in the structure's order.", "Spin–orbit coupling is left out, which can move the gradients at and beside Sn. In our tests it moved some heavy elements' by next to nothing, and Bi's in Bi₂Se₃ by over half.", "The gradient at Pd is what is left of large parts that cancel. In our repeats of gradients over 0.3 × 10²¹ V/m² that passed our other checks, our DFT code's and VASP's sizes differed by over a quarter at 3 of 36 sites of Pd and 12 of 55 of Pt."], "caution": "Some of these results are doubtful; see the notes after them.", "values": {"sites": {"Y1": {"Vzz_1e21_V_per_m2": -2.05, "asymmetry": 0.11}, "Y2": {"Vzz_1e21_V_per_m2": 2.14, "asymmetry": 0.45}, "Pd": {"Vzz_1e21_V_per_m2": -3.06, "asymmetry": 0.33, "Vzz_axis": "at 86° to its shortest bond (to Sn)", "isotope": "105Pd", "quadrupole_coupling_size_MHz": 48.8, "highest_NQR_line_MHz": 14.4}, "Sn1": {"Vzz_1e21_V_per_m2": 12.5, "asymmetry": 0.44}, "Sn2": {"Vzz_1e21_V_per_m2": -6.01, "asymmetry": 0.61}}}, "structure": {"cell": {"a": 4.408, "b": 7.353, "c": 14.675}, "sites": [["Y", "2a", 0, 0, 0], ["Y", "4j", 0.5, 0, 0.3698], ["Pd", "8l", 0, 0.2975, 0.3216], ["Sn", "4h", 0, 0.1972, 0.5], ["Sn", "4i", 0, 0, 0.2135]], "relaxed_in": "r²SCAN", "starting_structure": "a guess, made by putting other elements into a structure that a learned potential had relaxed, and scaling its cell"}, "ground_state": {"method": "r²SCAN", "program": "our DFT code", "energy_above_hull_meV_per_atom": 28, "magnetic_order": "none"}, "notes_on_the_results": {"notes": ["By Löwdin's projections, Pd's d orbitals hold 9.34 electrons, and dxy + dx²−y² − (dxz + dyz)/2 − dz² is −0.02, with z along the axis of Vzz. These counts move charge from anions to cations, so they compare only between sites with like neighbours, and to about 0.03 electron. A positive imbalance makes Vzz more positive, but uneven p orbitals, which aren't counted, often outweigh it.", "At Y1, Y2, Sn1 and Sn2, a coarser mesh of k-points may change the gradient by up to a quarter, or by 0.04 × 10²¹ V/m² where it is small."]}, "run_times": {"this_property": ["Our DFT code, r²SCAN single point with electric field gradients, 2 runs (11 atoms): 11 s (960 k-points) and 18 s (432 k-points) on 16 vCPUs.", "Our DFT code, r²SCAN single point (11 atoms, 432 k-points): 37 s on 16 vCPUs (Intel Xeon).", "Together these used 18 vCPU-minutes."]}}